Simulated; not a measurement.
{"formula": "Ti6Mn5Ir", "space_group": "Immm", "property": "magnetic ordering temperature, exchange couplings and magnons", "method": {"name": "r²SCAN linear response, with a classical Monte Carlo", "program": "The DFT code and UppASD 6.0.2"}, "notes": ["The spins are turned slightly, with all the electrons free to relax, and the energy is mapped on E = −Σ J e·e over pairs of unit vectors, so a positive J favours parallel spins.", "The Curie–Weiss temperature is much rougher than an ordering temperature, and can have the wrong sign where couplings compete.", "A coupling's neighbours are the number of such pairs that an atom of its first site has, on average.", "An element's sites are numbered as they come in the structure.", "The values leave out spin–orbit coupling.", "The remaining notes are on the crystal's structure and ground state.", "r²SCAN can give a metal moments that are too large, or that the real one lacks, and can choose the wrong order."], "caution": "Some of these results are doubtful; see the notes after them.", "structure": {"cell": {"a": 4.27, "b": 6.042, "c": 12.769}, "sites": [["Ti", "4g", 0, 0.2438, 0], ["Ti", "8l", 0, 0.2531, 0.3312], ["Mn", "2b", 0, 0.5, 0.5], ["Mn", "4i", 0, 0, 0.1665], ["Mn", "4j", 0.5, 0, 0.3316], ["Ir", "2c", 0.5, 0.5, 0]], "relaxed_in": "r²SCAN", "starting_structure": "a calculated one from the Alexandria database"}, "values": {"curie_temperature_K": 733, "mean_field_temperature_K": 933, "curie_weiss_temperature_K": 931, "model_keeps_the_order": true, "magnon_bandwidth_meV": 463, "mean_spins_by_hirshfeld_partitioning_μB": {"Mn1": 1.39, "Mn2": 1.64, "Mn3": 1.52}, "chief_couplings": [{"pair": "Mn2–Mn3", "distance_Å": 3.0, "neighbours": 2, "J_meV": 31.7}, {"pair": "Mn2–Mn3", "distance_Å": 3.02, "neighbours": 2, "J_meV": 28.9}, {"pair": "Mn1–Mn2", "distance_Å": 3.01, "neighbours": 4, "J_meV": 30.3}, {"pair": "Mn3–Mn3", "distance_Å": 4.25, "neighbours": 4, "J_meV": 7.3}, {"pair": "Mn2–Mn2", "distance_Å": 4.25, "neighbours": 1, "J_meV": 8.1}, {"pair": "Mn2–Mn2", "distance_Å": 4.27, "neighbours": 6, "J_meV": 5.2}, {"pair": "Mn1–Mn3", "distance_Å": 4.28, "neighbours": 8, "J_meV": 4.8}]}, "ground_state": {"method": "r²SCAN", "program": "dft", "energy_above_hull_meV_per_atom": 0, "magnetic_order": "ferrimagnetic"}, "notes_on_the_results": {"notes": ["In this calculation it is a metal. The moments on Ti1 (0.69 μB) and Ti2 (0.75 μB) count as induced, and not as spins. Induced moments are by Hirshfeld's partitioning. The spins of Mn1, Mn2 and Mn3 are given the atoms' own moments, by Hirshfeld's partitioning, since the DFT code's figure for the moment that turns with each is much smaller, or of the other sign. The magnons depend on that choice, and are rough.", "All of one atom's couplings add up to: Mn1 +224, Mn2 +267, Mn3 +220 meV. The model fades them out between 12 and 24 Å, and each sum is of the faded ones, though the chief couplings are given whole.", "In the model this order is stable against every small turn, so no spiral, canting or other order lies lower.", "The magnons are from linear spin-wave theory without anisotropy, and the stiffness D of ħω = Dq² is 1310 meV Å². That is an exchange stiffness A of 11 pJ/m. The stiffness is for the crystal's own net moment, which is 0.43 times the sum of the model's spins. With the two so far apart, neither stiffness is given as a value. The higher magnons would be broadened by the electrons' spin flips.", "The response is on a k-mesh of 576 points, with a smearing of 0.1 eV.", "A metal's distant couplings converge slowly. In our test on 142 metals of up to 16 atoms, by the force theorem, a k-mesh 1.5 times as fine, with the couplings faded out by 36 Å, changed the mean-field temperature by a median 1%. It changed those stiffnesses and magnon speeds that we would give as values by a median 3%, and one in ten by over 14%, and it reversed the order's stability against small turns in 9 of the metals."]}, "run_times": {"this_property": ["r²SCAN single point (12 atoms, 120 k-points, spin-polarised, light settings): 21 s on 4 vCPUs (AMD EPYC).", "r²SCAN single point with exchange couplings (12 atoms, 576 k-points, spin-polarised): 15 min on 16 vCPUs (Intel Xeon).", "UppASD, classical Heisenberg Monte Carlo temperature scan with the model's ground state and spin waves (5 spins and 4,375 couplings per cell, supercells of some thousands of spins): 5.2 min on 4 vCPUs (AMD EPYC).", "Together these used 4.4 vCPU-hours."]}}